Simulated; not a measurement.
{"formula": "NiAl2O4", "space_group": "Imma", "property": "electric field gradients and quadrupole couplings", "method": {"name": "r²SCAN+U (U = 2.4 eV on Ni)", "program": "our DFT code", "known_error": "In our tests on 74 crystals, none a known magnet or with a U, 83 quadrupole couplings lay typically 10% from the measured ones, but small ones can be far off, and in four salts with nearly degenerate d orbitals Fe's Mössbauer splittings were mostly 1.6 to 3 times too large."}, "notes": ["The gradients are for atoms at rest. Vzz is the tensor's principal value of largest size. A coupling is the size of eQVzz/h, for the isotope's tabulated quadrupole moment Q (Stone, IAEA, INDC(NDS)-0833, 2021). A site's number counts its element's sites in the structure's order.", "The gradient at Ni is less sure than the known error says. In our repeats of gradients over 0.3 × 10²¹ V/m² that passed our other checks, our DFT code's and VASP's sizes differed by over a quarter at 17 of 48 sites of Ni and 12 of 44 of Ir, against 4% of all others.", "The gradients are those of the magnetic state, whose order, uneven filling of the orbitals or slight distortion can give a site a gradient or an asymmetry that the structure's symmetry forbids. Where it makes a site's atoms differ, the largest is given. An NQR line leaves out the hyperfine field of that order, which would split it.", "The remaining notes are on the crystal's structure and ground state.", "In our tests on oxides of divalent Mn or Ni, the gap in r²SCAN with a U was mostly too narrow, by up to 1.8 eV.", "r²SCAN+U can choose the wrong magnetic order, or give one to a crystal that really has none."], "caution": "The crystal's structure or ground state is in some doubt; see the notes after the results.", "structure": {"cell": {"a": 5.689, "b": 5.861, "c": 7.936}, "sites": [["Ni", "4e", 0, 0.25, 0.6344], ["Al", "4a", 0, 0, 0], ["Al", "4c", 0.25, 0.25, 0.25], ["O", "8h", 0, 0.0358, 0.2382], ["O", "8i", 0.2214, 0.25, 0.0096]], "relaxed_in": "r²SCAN+U (U = 2.4 eV on Ni)", "starting_structure": "a calculated one from the Materials Project"}, "values": {"sites": {"Ni": {"Vzz_1e21_V_per_m2": 6.29, "asymmetry": 0.12, "isotope": "61Ni", "quadrupole_coupling_size_MHz": 24.6, "highest_NQR_line_MHz": 12.3}, "Al1": {"Vzz_1e21_V_per_m2": -1.02, "asymmetry": 0.62, "Vzz_axis": "at 38° to its shortest bond (to O)", "isotope": "27Al", "quadrupole_coupling_size_MHz": 3.62, "highest_NQR_line_MHz": 1.02}, "Al2": {"Vzz_1e21_V_per_m2": -0.88, "asymmetry": 0.06, "Vzz_axis": "at 47° to its shortest bond (to O)", "isotope": "27Al", "quadrupole_coupling_size_MHz": 3.12, "highest_NQR_line_MHz": 0.937}, "O1": {"Vzz_1e21_V_per_m2": 0.87, "asymmetry": 0.03, "isotope": "17O", "quadrupole_coupling_size_MHz": 0.541, "highest_NQR_line_MHz": 0.162}, "O2": {"Vzz_1e21_V_per_m2": 1.74, "asymmetry": 0.42, "isotope": "17O", "quadrupole_coupling_size_MHz": 1.08, "highest_NQR_line_MHz": 0.314}}}, "ground_state": {"method": "r²SCAN+U", "program": "our DFT code", "energy_above_hull_meV_per_atom": 60, "magnetic_order": "antiferromagnetic"}, "notes_on_the_results": {"notes": ["By Löwdin's projections, Al1's p orbital along the axis of Vzz holds 0.42 electrons, and the two across it 0.43 each on average; Al2's p orbital along the axis of Vzz holds 0.42 electrons, and the two across it 0.43 each on average. These counts move charge from anions to cations, so they compare only between sites with like neighbours, and to about 0.03 electron. So small an imbalance says little about the gradient.", "The remaining notes are on the crystal's structure and ground state.", "The crystal's relaxation began in space group Fd-3m with 14 atoms in the primitive cell, and didn't keep that symmetry.", "The crystal lies 60 meV per atom above another structure of this formula, one from OQMD in space group P4_122."]}, "run_times": {"this_property": ["Our DFT code, r²SCAN+U single point with electric field gradients (28 atoms, 150 k-points, spin-polarised): 33 s on 16 vCPUs (AMD EPYC).", "Our DFT code, r²SCAN+U single point (28 atoms, 150 k-points, spin-polarised): 21 s on 16 vCPUs (AMD EPYC).", "Together these used 14 vCPU-minutes."]}}